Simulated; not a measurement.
{"property": "XPS core-level shifts at a defect", "host": "germanium", "formula": "Ge", "space_group": "Fd-3m", "defect": "N on a site of Ge next to S on a site of Ge", "symbol": "N_Ge–S_Ge(+1)", "charge": 1, "series": ["Core-level shifts of N in germanium", "Core-level shifts of S in germanium", "Core-level shifts of the host's atoms around a guest on a site of Ge next to S on a site of Ge in germanium"], "method": "Every value is calculated by DFT, and not measured, in the plane-wave PAW program VASP 6.6.1. The cell has 216 sites, on the measured lattice (at 298 K, doi:10.1107/S0021889875010965), with one mean-value k-point, a cutoff of 410 eV, a finer grid for the density than usual and the PAW files Ge_GW, N and S_GW. The Ge that gets a hole has Ge_d_GW instead, whose d shell is in the valence, both with the hole and without, but not in the relaxation or the table of atoms. The start is the lowest state of this charge in an earlier search of many sites, shapes and spins, in r²SCAN and HSE06. Its relaxation is in the meta-GGA r²SCAN, as a closed shell. That state's bonds, charges and core levels are used to choose at most three atoms, within 5.5 Å of the defect. On that structure, r²SCAN, the screened hybrid HSE06 and the GGA PBEsol give each one's binding energy as the difference of two total energies (ΔSCF), without and with a whole core hole. Its electron leaves the cell, the valence electrons relax, and the atoms and the other core electrons are held. The hole has no spin, and there is no spin–orbit coupling. Such an energy holds a constant of the PAW file, so only its shift is given, from a reference in the same supercell. Our own code aligns each cell with the perfect one by its far atoms' core levels, and takes out the potential of a charged defect's images, as Kumagai and Oba's point charges (Phys. Rev. B 89, 195205) in the crystal's calculated static permittivity. Bader charges are from critic2, with the smooth valence density summed in the whole density's basins, so they can differ from all-electron ones. The warm-ups start from neutral atoms' density, which in a charged cell draws a harmless warning from VASP's mixer (BRMIX).", "definitions": "A positive shift is to a higher binding energy. It's that between two peaks of one sample, with one Fermi level, in the limit of few defects. A defect that moves the Fermi level also moves all the peaks together, which isn't counted. A charged defect's own potential is counted, with no screening by free carriers or by a nearby defect of the other sign. The initial-state part is from the Kohn–Sham core level in the ground state, and the screening part is the rest, which is negative where the electrons screen the hole better than at the reference. The final state is the one that an SCF with a closed shell reached, and there are no satellites, widths or intensities. Few atoms lie beside a dilute defect, so a shift doesn't show that its peak could be seen. A small v is a vacancy.", "lab_check": "This method missed its lab check, whose mark was a mean miss of 25%. On 36 shifts of a host's atom with one or two known bonds changed, r²SCAN's mean miss was 0.63 eV, or 56% of the measured shifts' mean size (59% in HSE06 and 52% in PBEsol). Of the 34 that were measured at 0.3 eV or more, it gave 33 the right sign and 1 almost no shift, but it gave the smaller shift of Si–H in silicon the wrong sign. All are lines of O, C, Si, Ge or As, so no metal's line was checked, and none was measured at a lone defect in a bulk crystal. They are of the same bond at a surface, at an interface or in a film, where its strain, screening and charge differ. Our shift was too large in 13 of the 14 where our defect was charged (mostly O–H), and too small in 15 of the 22 where it was neutral. On 6 shifts between two forms of a guest, mostly in heavily doped or implanted samples, r²SCAN's mean miss was 2.55 eV (89%), with every sign right. Most of that miss is from two shifts in SiO₂ between forms of opposite charge, which it made about 2.5 times too large.", "known_error": "In our tests in r²SCAN, a cell about twice as large moved 35 shifts at 16 charged defects by a mean 0.02 eV (1.5% of their mean size) and at most 0.08, and 12 shifts at 6 neutral ones by a mean 0.04 eV (6%) and at most 0.15, at a deep defect in silicon. A cutoff of 600 eV with harder PAW files for the light elements moved 20 shifts by a mean 0.01 eV (0.7%). Like atoms' core levels in the perfect cells differ by up to 0.04 eV, and mostly by under 0.01, so a shift of under 0.1 eV means little. Searching 61 defects again, with three times the random moves, found a lower state at 7 of their 183 stable charges (4%).", "notes": ["With one k-point, atoms that should be alike beside a deep defect in silicon can differ in their places and shifts, and the most shifted of them is the one given. This host's narrow gap probably gives it the same error.", "In our tests on a few gas molecules, the frozen core of this PAW file for S made S 2p shifts about 6% larger than all-electron ΔSCF's in PySCF."], "lines": [{"line": "N 1s", "atom": "N1", "which": "the defect's own N", "neighbours_in_r²SCAN": "3 Ge at 1.94 to 1.95 Å", "Bader_charge_in_r²SCAN_e": -1.37, "against": "the line of N_Ge(-1) in the same crystal", "note": "With the hole the far atoms feel only part of the charge that they do of a hole in the perfect crystal (64% in PBEsol). So some charge may have fallen towards that hole, or another final state may lie close by, and this shift is less sure.", "shift_eV": {"r²SCAN": 0.57, "HSE06": 0.57, "PBEsol": 0.51}, "agreement_between_methods": "The three methods agree on the sign. They span 0.06 eV, or 11% of their mean size.", "parts_in_r²SCAN_eV": {"initial_state": 0.47, "screening": 0.1}, "alignment_and_images_included_in_r²SCAN_eV": 0.29, "reference_sites_in_r²SCAN": [{"neighbours": "3 Ge at 1.94 to 1.95 Å", "Bader_charge_e": -1.38}]}, {"line": "S 2p", "atom": "S2", "which": "the defect's own S", "neighbours_in_r²SCAN": "3 Ge at 2.40 Å", "Bader_charge_in_r²SCAN_e": -0.74, "against": "the line of S_Ge(0) in the same crystal", "note": "With the hole the lowest empty level lies only 0.19 eV in PBEsol above the highest filled one, at this k-point, and the far atoms feel only part of the charge that they do of a hole in the perfect crystal (62% in PBEsol). So some charge may have fallen towards that hole, or another final state may lie close by, and this shift is less sure. With the hole in the reference the lowest empty level lies only 0.03 eV in PBEsol above the highest filled one, at this k-point. So some charge may have fallen towards that hole, or another final state may lie close by, and this shift is less sure.", "shift_eV": {"r²SCAN": 0.46, "HSE06": 0.47, "PBEsol": 0.36}, "agreement_between_methods": "The three methods agree on the sign. They span 0.11 eV, or 26% of their mean size.", "parts_in_r²SCAN_eV": {"initial_state": 0.37, "screening": 0.09}, "alignment_and_images_included_in_r²SCAN_eV": 0.12, "reference_sites_in_r²SCAN": [{"neighbours": "3 Ge at 2.38 Å", "Bader_charge_e": -0.79}]}, {"line": "Ge 2p", "atom": "Ge4", "which": "the Ge whose bonds the defect changes most, or one of several such, which is on or near a site of its own, 1.9 Å from the nearest part of the defect", "neighbours_in_r²SCAN": "1 N at 1.94 Å and 3 Ge at 2.45 to 2.52 Å", "Bader_charge_in_r²SCAN_e": 0.51, "against": "the line of Ge in the perfect crystal", "shift_eV": {"r²SCAN": 0.61, "HSE06": 0.64}, "no_value": {"PBEsol": "With the core hole, holes spilt into the valence band."}, "agreement_between_methods": "The two methods agree on the sign. They span 0.03 eV, or 5% of their mean size.", "parts_in_r²SCAN_eV": {"initial_state": 0.47, "screening": 0.14}, "alignment_and_images_included_in_r²SCAN_eV": 0.12, "reference_sites_in_r²SCAN": [{"neighbours": "4 Ge at 2.45 Å", "Bader_charge_e": 0.0}]}], "structure_in_r²SCAN": {"shape": "One N lies 0.63 Å from a 4-fold site of Ge, with 3 Ge at 1.94 to 1.95 Å. One S lies on a 4-fold site of Ge, with 3 Ge at 2.40 Å. Those two atoms are 3.29 Å apart.", "largest_force_eV_per_Å": 0.03, "triplet_above_the_closed_shell_at_this_structure_and_k_point_eV": 0.65, "references": {"N_Ge(-1)": "One N lies 0.86 Å from a 4-fold site of Ge, with 3 Ge at 1.94 to 1.95 Å.", "S_Ge(0)": "One S lies between the sites, with 3 Ge at 2.38 Å. A 4-fold site of Ge is empty, 1.08 Å from the S."}, "primitive_cell_Å": ["0.0000 2.8289 -2.8289", "-2.8285 -2.8288 0.0000", "0.0000 2.8289 2.8289"], "supercell_matrix": [[3, 6, 3], [3, 0, 3], [3, 0, -3]], "nearest_image_Å": 17}, "run_times": ["r²SCAN relaxation in VASP, with core levels and a triplet's single point, 3 runs (216 atoms): 1,543 to 2,222 s each on 16 vCPUs (AMD EPYC).", "r²SCAN relaxation of the perfect cell in VASP, with core levels (216 atoms): 403 s on 16 vCPUs (AMD EPYC).", "r²SCAN single point in VASP, and its Bader charges in critic2, 4 runs (216 atoms): 734 to 966 s each on 16 vCPUs (AMD EPYC, Intel Xeon).", "r²SCAN single points without a core hole and with each, in VASP, from a semilocal warm-up, 5 runs (216 atoms): 935 to 2,205 s each on 16 vCPUs (AMD EPYC).", "HSE06 single point without a core hole, in VASP, from a semilocal warm-up, 6 runs (216 atoms): 1,335 to 2,746 s each on 16 vCPUs (AMD EPYC, Intel Xeon).", "HSE06 single point with a core hole, in VASP, from a semilocal warm-up, 6 runs (216 atoms): 1,543 to 2,973 s each on 16 vCPUs (AMD EPYC).", "PBEsol single points without a core hole and with each, in VASP, from a semilocal warm-up, 5 runs (216 atoms): 379 to 922 s each on 16 vCPUs (AMD EPYC).", "PBEsol single point without a core hole, in VASP, from a semilocal warm-up (216 atoms): 180 s on 16 vCPUs (AMD EPYC)."]}